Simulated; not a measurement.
{"formula": "CrSb", "space_group": "P6_3/mmc", "property": "surface energy and work function", "of": {"face": "(0 0 0 1)", "termination": "half a plane of Sb, with Cr at 1.38 Å beneath it as cut"}, "method": {"name": "r²SCAN on a slab", "program": "dft", "known_error": "In our r²SCAN tests on four faces of Fe and Ni, work functions were 0.25 to 1.0 eV too low, and Fe's mean surface energy matched measurement; other magnets' are untested."}, "notes": ["The slab was started in the crystal's magnetic order, and no other was tried at the face.", "The surface stress is rough: in our test on one face of a metal, it went from 0.8 to 1.9 N/m with the mesh and the thickness.", "The moments are sizes, for each element's outermost atoms, however deep those lie. Each is within a sphere whose radius is about 0.4 of its atom's shortest bond, so a change in that bond at the face changes the value by that alone.", "The cut leaves half of one plane on each side, and a face that ends in a whole plane can have very different values.", "The cut breaks 19.9 Cr–Sb (2.78 Å) and 6.6 Cr–Cr (2.77 Å) bonds per nm², for the two new faces together.", "The slab is bare and stoichiometric. A learned potential (PET-OMat) chose its cut and starting positions, from which r²SCAN relaxed it. A reconstruction may have been missed, and no other thickness was tried.", "The values leave out spin–orbit coupling.", "The remaining notes are on the crystal's structure and ground state.", "r²SCAN can give a metal moments that are too large, or that the real one lacks, and can choose the wrong order.", "r²SCAN's large moments on Cr made several metals' volumes over 5% too large in our tests."], "caution": "The crystal's structure or ground state is in some doubt; see the notes after the results.", "values": {"surface_energy_J_per_m2": 1.26, "work_function_eV": 4.72, "tensile_surface_stress_averaged_over_directions_N_per_m": 0.1, "outer_atoms_move_out_from_slab_middle_A": {"Sb": -0.12}, "moment_within_spheres_of_topmost_atoms_μB": {"Cr": 3.52}, "their_moment_within_spheres_in_the_crystal_μB": {"Cr": 3.24}}, "structure": {"cell": {"a": 4.171, "c": 5.541}, "sites": [["Cr", "2a", 0, 0, 0], ["Sb", "2c", "1/3", "2/3", 0.25]], "relaxed_in": "r²SCAN", "starting_structure": "a measured one from the Crystallography Open Database", "slab": {"atoms": 24, "thickness_A": 16.6, "surface_cell": {"a": 4.17, "b": 7.23, "gamma": 90.0}}}, "ground_state": {"method": "r²SCAN", "program": "dft", "energy_above_hull_meV_per_atom": 0, "magnetic_order": "antiferromagnetic"}, "notes_on_the_results": {"notes": ["Another cut of this face gives 1.28 J/m², as the mean of its two sides.", "Another cut of this face gives 1.24 J/m².", "The remaining notes are on the crystal's structure and ground state.", "Its volume ends 5% larger than in the measured structure from which it began, which is beyond the usual error."]}, "run_times": {"this_property": ["The learned potential PET-OMat, first guess at the structure, which DFT may not use (4 atoms): 7 s on 4 vCPUs (Intel Xeon).", "The learned potential PET-OMat, screening and relaxations of candidate slabs, 3 runs (at most 96 atoms): from 29 s (1 face) to 70 s (13 faces) on 16 vCPUs (Intel Xeon), summing to 2.1 min.", "r²SCAN relaxation in a fixed cell, 6 runs (spin-polarised, cell with vacuum): from 27 s (12 atoms, 81 k-points, 4 steps) to 2.5 min (32 atoms, 30 k-points, 5 steps) on 16 vCPUs (Intel Xeon), summing to 8.7 min.", "r²SCAN single point, 8 runs (spin-polarised): from 28 s (12 atoms, 169 k-points, cell with vacuum) to 2.8 min (24 atoms, 104 k-points, cell with vacuum) on 16 vCPUs (Intel Xeon), summing to 11 min.", "r²SCAN single point, 3 runs (4 atoms, spin-polarised): from 23 s (2,028 k-points) to 2.2 min (2,340 k-points) on 4 vCPUs (Intel Xeon), summing to 4.5 min.", "Together these used 6.3 vCPU-hours.", "These runs were for 6 cuts of its faces together."]}}